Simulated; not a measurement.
{"formula": "Mo2C", "space_group": "Pbcn", "property": "optical response and colour of a metal", "method": {"name": "r²SCAN", "program": "dft", "known_error": "In our tests on 21 metals, its reflectance near 633 nm missed the measured one by 4 percentage points in the median, but by 19 to 28 in copper, TiN and AuAl₂, and in an earlier test by 38 in VN."}, "notes": ["The spectrum is that of independent particles, without local fields or spin–orbit coupling. The free electrons' damping isn't calculated, but taken as 0.1 eV. The transitions between bands are smeared by 0.1 eV, and their lifetimes, which would smooth peaks and dips, are left out.", "A reflectance is a flat surface's at normal incidence, and the colour is that of its mirror reflection in daylight. They and ε are means over polarisations. The film is free-standing and has that mean ε, and the sunlight is AM1.5G. The sphere is far smaller than the wavelength, and a value for a range is a mean over photon energy. The dip is the lowest clear local minimum from 390 to 750 nm, and its place is only rough.", "The lowest plasmon is taken as the first energy at which ε₁ rises through zero with an ε₂ under 2, or under 5 if that zero is sharp."], "values": {"unscreened_plasma_energy_of_free_electrons_eV": 4.64, "least_unscreened_plasma_energy_over_polarisations_eV": 4.1, "polarisation_of_plasmon_and_onset": "along c", "lowest_plasmon_eV": null, "interband_onset_eV": null, "reflectance_percent": {"450 nm": 57, "550 nm": 59, "633 nm": 55, "650 nm": 55}, "permittivity_at_633_nm": {"ε1": 3.3, "ε2": 24}, "dip_in_reflectance": {"wavelength_nm": 630, "reflectance_percent": 55}, "interband_ε2": {"0.5 eV": 84, "0.75 eV": 66, "1 eV": 59, "1.25 eV": 42, "1.5 eV": 27, "2 eV": 25, "3 eV": 18, "5 eV": 11}, "colour_CIELAB": {"L*": 81, "a*": -3, "b*": 1, "C*": 3}, "sunlight_absorbed_by_an_opaque_piece_percent": 37, "daylight_through_a_10_nm_film_percent": 16, "width_of_hyperbolic_range_eV": 0.0, "absorption_of_a_small_sphere_in_water_um2_per_um3": {"400 to 700 nm": 11, "700 to 1350 nm": 4.1}, "mean_interband_ε2_from_800_to_2500_nm": 53}, "structure": {"cell": {"a": 4.722, "b": 6.056, "c": 5.209}, "sites": [["Mo", "8d", 0.2455, 0.1223, 0.0794], ["C", "4c", 0, 0.3776, 0.25]], "relaxed_in": "r²SCAN", "starting_structure": "a calculated one from the Materials Project"}, "ground_state": {"method": "r²SCAN", "program": "dft", "energy_above_hull_meV_per_atom": 0, "magnetic_order": "none"}, "notes_on_the_results": {"notes": ["The free electrons' plasma energy is 4.64 eV (4.9 along a, 4.1 along b and 4.9 along c). The plasmon is given for light polarised along c, where the crystal conducts best. That polarisation's ε₁ first rises through zero at 1.53 eV, but with an ε₂ of 26 that is too damped to count as a plasmon. That polarisation has no plasmon up to 24 eV.", "For light polarised along c, the ε₂ of the transitions between bands is already over 1 at 0.3 eV, the lowest energy that is looked at, so no onset is given.", "At 633 nm, depending on the polarisation, it reflects 56% along a, 56% along b and 53% along c, a contrast of 3 points.", "The absorption of a small sphere of it in water has no strong, clear peak between 0.5 and 5 eV, but rises to 47 μm² per μm³ by 5 eV. The sphere's plasmon needs ε₁ near −3.5 and a small ε₂.", "From 1.54 eV to 1.95 eV, ε₁ is negative for one polarisation and positive for another, and that is the widest of several such stretches. But to count as hyperbolic it has to be larger in size than ε₂ in both, and no such range is 0.05 eV wide. Within that stretch it comes nearest at 1.79 eV, where ε is −3.9 + 23i along a, −2.7 + 26i along b and 3.8 + 24i along c."]}, "run_times": {"this_property": ["r²SCAN single point with independent-particle optics (12 atoms, 420 k-points, 88 empty bands): 38 min on 4 vCPUs (AMD EPYC)."]}}